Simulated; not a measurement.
{"formula": "SrMg2Bi2", "space_group": "P-3m1", "property": "band gap under pressure", "method": {"name": "r²SCAN+rVV10, from cells of slightly less and more volume with the shape and atoms relaxed, at 0 K", "program": "dft", "known_error": "In our tests of r²SCAN on nine mostly stiff crystals without moments, the gap's dE/d ln V was on average 1.0 eV from the measured one and its dE/dP 7 meV per GPa, though a soft crystal's error per GPa can be many times that."}, "notes": ["The remaining notes are on the crystal's structure and ground state.", "The ground state's two gaps alone don't show whether spin–orbit coupling has inverted the bands.", "Without spin–orbit coupling, the gap in r²SCAN+rVV10 of a compound of Pb, Bi or Po can be far wider than the real one, as it is in PbTe and Bi₂Te₃.", "With spin–orbit coupling a gap in r²SCAN+rVV10 is usually too narrow, unless the bands are inverted, so it needn't be nearer the real one than the gap without."], "caution": "Some of these results are doubtful; see the notes after them.", "structure": {"cell": {"a": 4.798, "c": 7.936}, "sites": [["Sr", "1a", 0, 0, 0], ["Mg", "2d", "1/3", "2/3", 0.3743], ["Bi", "2d", "1/3", "2/3", 0.7467]], "relaxed_in": "r²SCAN+rVV10", "starting_structure": "a calculated one from the Materials Project"}, "values": {"gap_slope_with_pressure_meV_per_GPa": null, "gap_slope_with_log_volume_eV": null, "least_direct_gap_slope_with_log_volume_eV": -4.36, "hydrostatic_bulk_modulus_GPa": 38.2}, "ground_state": {"method": "r²SCAN+rVV10", "program": "dft", "energy_above_hull_meV_per_atom": 0, "band_gap_eV": 1.13, "band_gap_with_spin_orbit_eV": 0.56, "magnetic_order": "none"}, "notes_on_the_results": {"notes": ["With 2% less and more volume (steps of 0.02 in ln V), and the shape and atoms relaxed, the pressure changes by +0.80 and −0.73 GPa, which is a bulk modulus of 38.2 GPa. Each 1% of volume changes a by 0.31% and c by 0.37%.", "The r²SCAN+rVV10 gap changes by +49 meV when squeezed and by −87 meV when stretched. Those make no single slope, as the bottom of the conduction bands moves to another k-point when squeezed. The squeezed side alone gives a dE/d ln V of −2.44 eV and the stretched side −4.33, and neither counts as a result.", "The least direct gap changes by +88 meV when squeezed and by −87 meV when stretched, so its dE/d ln V is −4.36 eV and its dE/dP is 114.4 meV per GPa.", "Spin–orbit coupling more than halves the gap in r²SCAN+rVV10, so these values, which leave it out, may be far off."]}, "run_times": {"this_property": ["r²SCAN+rVV10 relaxation in a fixed cell, 2 runs (5 atoms, 288 k-points): 8 s (1 step) and 34 s (3 steps) on 4 vCPUs (AMD EPYC).", "r²SCAN+rVV10 relaxation in a fixed cell, 3 runs (5 atoms, 288 k-points): from 4 s (1 step) to 35 s (4 steps) on 16 vCPUs, summing to 49 s.", "r²SCAN+rVV10 single point with band energies, 3 runs (5 atoms, 75 k-points, bands at 24 k-points): 4 to 10 s each on 4 vCPUs (AMD EPYC), summing to 24 s.", "Together these used 17 vCPU-minutes."]}}